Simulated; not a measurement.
{"film": "amorphous In–Zn oxide (In:Zn = 1:1)", "defect": "two H in an oxygen vacancy", "method": "Plane-wave PAW DFT in VASP 6.6.1, with the potentials In_d, Ga_d_GW, Zn, O and H, at 450 eV, in a periodic amorphous cell of about 72 metal atoms, made self-consistent at the one k-point (¼, ¼, ¼). Each run begins with a rough one in PBEsol, which in a charged cell gives a BRMIX warning, as it starts from neutral atoms. Every run is a single point at a structure that r²SCAN relaxed in our DFT code, in a cell that a learned potential had quenched. A defect's structure is a minimum from a search about one site. It needn't be the lowest there, nor its charge the stable one. The cell has one defect for about 100 O, and a uniform background cancels any charge. Its O are matched to the perfect film's by the least movement, which also names any vacant site, and a distance from the defect is from the nearest of that site and its H. r²SCAN and LAK are meta-GGAs, and HSE06 is a screened hybrid. A shift is a core electron's binding energy, as XPS sees it, less its element's mean in the perfect cell. An initial-state shift has no hole, and is that of the depth of r²SCAN's 1s level, for the metals too. A shift with the hole comes from the cost in total energy of taking an electron from one atom's O 1s, In 3d, Ga 2p or Zn 2p shell and out of the cell, while the valence electrons relax, without spin, and the atoms and the other core electrons are held. That cost less the 1s level's depth is set against its mean over eight O, or two atoms of that metal, drawn at random from the perfect cell, and the difference is added to the initial-state shift. A defect's cell is aligned with the perfect one on the levels of the half of the atoms that lie furthest from the defect. The atoms described are any hydroxyl's O, the nearest metal to any H on metal and, where electrons are trapped, the nearby metal or pair of metals whose spheres gain most s electrons in r²SCAN. Beside an H, those must also match the metals that hold the electrons in our DFT code. If that leaves no O or no metal, the most changed one is added, which is that within 4 Å whose 1s level the defect moves most, up or down. In, Ga and Zn count as bonded to O within 2.65, 2.35 and 2.5 Å, and to H within 2.45, 2.2 and 2.25, and H to O within 1.3.", "film's_making": "The film is modelled by 7 cubic, periodic and stoichiometric cells of 162 atoms, with no surface and no hydrogen of their own. A learned potential cooled each from a melt, at 10 K/ps from 1,900 to 700 K, at no pressure. 5 more of this film's cells were dropped for beginning to crystallise. r²SCAN relaxed the cells to zero pressure, though a cube keeps a shear stress of about 1 GPa, and aged them: it put a vacancy (neutral, and +2) or a proton at each O, or a hydride beside each metal atom, relaxed, undid that and relaxed again, and kept any form that was over 0.04 eV lower with no O–O or metal–metal bond. A wider search can still find lower ones. A sputtered or ALD film isn't made so, and its structure may differ.", "known_errors": "An initial-state shift can have the wrong sign beside a defect: in our first 450 or so defects, r²SCAN's hole added 0.4 to 1.0 eV at a hydroxyl, and took 0.3 to 1.0 eV from a metal with trapped electrons, 0.2 ± 0.1 from a hydride's metal and 0.1 ± 0.2 from an O beside a vacancy. Beside a charged defect that was alone, with no free carriers, the shifts would be roughly 0.2 eV higher for each positive charge and lower for each negative one, which can be 100% of them, and that isn't added. The few drawn atoms leave the zero of the shifts with a hole unsure by about 0.04 eV, or 8% of a shift of 0.5 eV. In five defects' cells, a cutoff of 600 eV or four k-points moved r²SCAN's shifts by at most 0.01 eV, or 2% of their mean size. Between gases, such shifts were within about 5% of those of PySCF with all electrons, though each metal had only two or three gases. No larger cell was tried, and no second code has repeated a film.", "lab_check": "Against hydroxyls' measured O 1s shifts in eight crystalline hydroxides and oxyhydroxides, r²SCAN's were 14% (0.16 eV) off on average, mostly too small, which passes our bar of 25%. LAK's and HSE06's were 12% off. In amorphous InGaZnO₄, ZnGa₂O₄ and ZnAl₂O₄, seven separations of O 1s from a metal's line, less the same in that metal's own oxide, were 92% (0.23 eV) off in r²SCAN, which misses that bar, though the sources themselves scatter by 0.1 to 0.3 eV. The shifts of metal–metal bonds in GaSe and InSe had the right sign and were 33% too small, but are too few for a test. No shift at a vacancy or a hydride was checked.", "series": "XPS shifts: pairs of H in oxygen vacancies in amorphous In–Zn oxide (In:Zn = 1:1)", "cell": {"name": "cell 6, site 82", "atoms_with_no_defect": "In36 Zn36 O90", "side_Å": 12.78, "film's_density_g/cm³": 6.32}, "charge": "+2", "hydrogen_is": "one H on metal and a hydroxyl", "metals_about_the_vacant_site_in_the_perfect_film": "In3", "atoms_within_4_Å_of_the_defect_or_described_below,_by_their_numbers_in_this_cell,_xyz_in_Å": "the vacant site: 0.54 -0.09 -0.41; H 161: 0.00 0.00 0.00; H 162: 1.90 1.75 -0.78; O 160: 1.65 1.34 -1.67; O 112: 2.11 2.91 0.36; In 1: -0.60 1.03 -1.49; In 33: 0.46 -0.44 1.89; In 2: 3.22 1.98 -2.92; In 28: 2.01 -0.85 -2.49; O 100: 0.05 -0.43 -3.06; Zn 51: -2.65 -0.11 0.70; O 149: -1.53 -1.18 1.96; O 135: 4.61 1.06 -1.50; O 157: 2.84 -1.83 -0.91; O 82: 0.04 1.60 2.46; Zn 36: 3.50 4.14 -0.09; O 145: 1.53 -2.20 1.48; O 143: -1.08 2.79 -0.27; O 142: -2.71 0.47 -1.26; In 4: 0.50 4.20 0.33; Zn 67: 3.28 -1.33 0.88; O 92: 2.62 0.28 2.13; In 15: 2.03 2.36 2.46; Zn 71: -1.52 2.45 1.72; O 89: -1.98 -2.31 -1.73; O 110: 0.32 4.94 -1.69; Zn 50: 1.14 -3.68 0.34; O 144: 3.32 0.14 -3.94; O 116: -3.23 1.68 1.22; O 122: -0.96 2.11 -3.32; O 128: 1.50 2.48 -4.54; Zn 47: 5.72 1.88 -0.16; Zn 46: -2.32 -2.94 1.22; In 6: 0.16 3.93 -3.62", "about_this_form": ["The film doesn't go back once this defect is undone, so its changes include a lasting rearrangement."], "atoms": [{"line": "O 1s of atom 160", "is": "a hydroxyl's O", "neighbours_(and_how_many_O_each_metal_has)": "In at 2.11 Å (5 O), In at 2.28 Å (5 O), In at 2.36 Å (5 O); H at 1.009 Å", "from_the_defect_Å": 1.01, "in_the_perfect_film": "In at 2.03 Å (4 O), In at 2.23 Å (5 O), In at 2.30 Å (6 O), In at 2.32 Å (6 O)", "moved_from_there_Å": 1.37, "initial-state_shift_in_r²SCAN_eV": 1.09, "of_which_the_change_from_the_perfect_film_eV": 1.11, "shift_with_the_hole_eV": {"r²SCAN": 1.58, "LAK": 1.74, "HSE06": 1.65}}, {"line": "In 3d of atom 1", "is": "the nearest metal to an H on metal", "neighbours": "O at 2.15, 2.19, 2.20, 2.24 and 2.28 Å; H at 1.91 Å; nearest metal Zn at 3.14 Å", "from_the_defect_Å": 1.91, "in_the_perfect_film": "O at 2.12, 2.12, 2.20, 2.22, 2.24 and 2.30 Å; nearest metal Zn at 3.08 Å", "moved_from_there_Å": 0.28, "initial-state_shift_in_r²SCAN_eV": 0.31, "of_which_the_change_from_the_perfect_film_eV": 0.44, "shift_with_the_hole_eV": {"r²SCAN": 0.13, "LAK": 0.16, "HSE06": 0.15}}], "other_atoms_within_4_Å": {"columns": "the atom (and its neighbours), its distance from the defect in Å, its initial-state shift in r²SCAN, and the change in that from the perfect film, in eV", "rows": ["O 112 (In2Zn) 1.64 0.36 0.29", "In 33 (5 O and 1 H, was 6 O) 1.99 -0.03 0.14", "In 2 (5 O, was 4 O) 2.53 0.47 -0.01", "In 28 (5 O) 2.65 0.36 0.02", "O 100 (In3Zn) 2.71 0.43 0.29", "Zn 51 (4 O) 2.75 0.19 -0.06", "O 149 (InZn3) 2.76 0.34 -0.17", "O 135 (In2Zn) 2.89 -0.52 -0.48", "O 157 (In2Zn, was In3Zn) 2.92 -0.16 -0.62", "O 82 (In2Zn2) 2.94 0.08 0.01", "Zn 36 (4 O) 2.95 0.26 0.06", "O 145 (InZn3) 3.00 0.03 -0.25", "O 143 (In3Zn) 3.01 0.11 -0.18", "O 142 (In3Zn) 3.03 0.15 0.07", "In 4 (5 O) 3.03 0.36 0.05", "Zn 67 (4 O) 3.28 -0.03 -0.09", "O 92 (In3Zn2) 3.30 -0.05 0.10", "In 15 (6 O) 3.30 -0.07 0.27", "Zn 71 (4 O) 3.36 0.17 0.07", "O 89 (In2Zn) 3.50 -0.32 -0.13", "O 110 (In4) 3.68 0.33 0.07", "Zn 50 (4 O) 3.71 0.03 -0.33", "O 144 (In3Zn, was In4) 3.82 0.18 -0.02", "O 116 (In2Zn2) 3.84 0.24 0.04", "O 122 (In2Zn2) 3.84 0.00 0.55", "O 128 (In2Zn2, was InZn2) 3.86 0.19 0.99", "Zn 47 (4 O) 3.87 -0.47 -0.04", "Zn 46 (4 O) 3.94 0.06 -0.39", "In 6 (5 O, was 6 O) 3.99 0.17 0.70"]}, "initial-state_shifts_in_r²SCAN_of_the_cell's_88_O_other_than_a_hydroxyl's": {"mean_change_from_the_perfect_film_of_the_16_within_4_Å_eV": 0.04, "greatest_eV": {"here": 0.67, "at_the_same_sites_in_the_perfect_film": 0.5}, "number_over_+0.8_eV": {"here": 0, "at_the_same_sites_in_the_perfect_film": 0}}, "rough_addition_to_the_shifts_beside_the_defect_if_it_were_alone,_with_no_background_or_free_carriers,_as_a_point_charge_in_the_film's_calculated_static_permittivity_eV": 0.36, "mean_seconds_for_one_hole_on_16_vCPUs,_with_the_last_two_starting_from_r²SCAN's_orbitals": {"the start in PBEsol": 234, "r²SCAN": 488, "LAK": 540, "HSE06": 2660}, "run_times": ["r²SCAN ground state, with core levels and field gradients, in VASP, 2 runs (162 to 163 atoms): 517 to 620 s each on 16 vCPUs (AMD EPYC, Intel Xeon).", "single points with a core hole in r²SCAN, then LAK, then HSE06, in VASP, 2 runs (163 atoms): 3,796 to 4,052 s each on 16 vCPUs (AMD EPYC, Intel Xeon).", "LAK ground state, with core levels and field gradients, in VASP (163 atoms): 821 s on 16 vCPUs (AMD EPYC).", "HSE06 ground state, with core levels and field gradients, in VASP (163 atoms): 2,374 s on 16 vCPUs (AMD EPYC)."]}